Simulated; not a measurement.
{"formula": "Ba2PdTaO6", "space_group": "Fm-3m", "property": "electric field gradients and quadrupole couplings", "method": {"name": "r²SCAN", "program": "dft", "known_error": "In our tests on 74 crystals, none a known magnet or with a U, 83 quadrupole couplings lay typically 10% from the measured ones, but small ones can be far off, and in four salts with nearly degenerate d orbitals Fe's Mössbauer splittings were mostly 1.6 to 3 times too large."}, "notes": ["The gradients are for atoms at rest. Vzz is the tensor's principal value of largest size. A coupling is the size of eQVzz/h, for the isotope's tabulated quadrupole moment Q (Stone, IAEA, INDC(NDS)-0833, 2021).", "Spin–orbit coupling is left out, which can move the gradients at and beside Ta. In our tests it moved some heavy elements' by next to nothing, and Bi's in Bi₂Se₃ by over half.", "The gradients are those of the magnetic state, whose order, uneven filling of the orbitals or slight distortion can give a site a gradient or an asymmetry that the structure's symmetry forbids. Where it makes a site's atoms differ, the largest is given. An NQR line leaves out the hyperfine field of that order, which would split it.", "The remaining notes are on the crystal's structure and ground state.", "Without a U, r²SCAN can turn an insulating oxide or halide with moments into a metal.", "r²SCAN can give a metal moments that are too large, or that the real one lacks, and can choose the wrong order."], "caution": "Some of these results are doubtful; see the notes after them.", "structure": {"cell": {"a": 8.193}, "sites": [["Ba", "8c", 0.25, 0.25, 0.25], ["Pd", "4a", 0, 0, 0], ["Ta", "4b", 0.5, 0.5, 0.5], ["O", "24e", 0.258, 0, 0]], "relaxed_in": "r²SCAN", "starting_structure": "a calculated one from the Alexandria database"}, "values": {"sites": {"Ba": {"Vzz_1e21_V_per_m2": -0.01}, "Pd": {"Vzz_1e21_V_per_m2": null}, "Ta": {"Vzz_1e21_V_per_m2": null}, "O": {"Vzz_1e21_V_per_m2": 8.7, "asymmetry": 0.0, "Vzz_axis": "along ⟨100⟩ (along its bonds to Pd and Ta)", "isotope": "17O", "quadrupole_coupling_size_MHz": 5.38, "highest_NQR_line_MHz": 1.61}}}, "ground_state": {"method": "r²SCAN", "program": "dft", "energy_above_hull_meV_per_atom": 46, "magnetic_order": "antiferromagnetic", "kind_of_order_is_decided_in_this_method": false}, "notes_on_the_results": {"notes": ["In 10²¹ V/m², Vzz comes out as +0.16 (asymmetry 0.00) at Pd. That isn't given as a value, since it's what is left of large parts that cancel, on which our codes have disagreed.", "In 10²¹ V/m², Vzz comes out as −0.03 (asymmetry 0.00) at Ta. That isn't given as a value, since it changes much with the k-points.", "Among the atoms of O, Vzz lies along 3 different directions.", "By Löwdin's projections, O's p orbital along the axis of Vzz holds 1.52 electrons, and the two across it 1.72 each on average. These counts move charge from anions to cations, so they compare only between sites with like neighbours, and to about 0.03 electron. In our tests an imbalance of under 0.2 electron followed the gradient poorly.", "At Ba, a coarser mesh of k-points may change the gradient by up to a quarter, or by 0.04 × 10²¹ V/m² where it is small.", "At Ba the asymmetry comes out as 0.00, and 137Ba's coupling and highest NQR line as 0.035 and 0.018 MHz. Only Vzz is given as a value, and it shows only that the gradient is near zero, since in a metal so small a one may be mostly the k-mesh's noise.", "The remaining notes are on the crystal's structure and ground state.", "The magnetic order is undecided, since the lowest states are too close to rank with confidence.", "The Pd ions lie on a symmetry axis and, by a rough count from the net moment, may have their d level partly filled, and no run started from a Jahn–Teller distortion that alternates from ion to ion. So r²SCAN could have missed a gap that needs such a distortion, or an order of the orbitals or charges."]}, "run_times": {"this_property": ["r²SCAN single point with electric field gradients, 2 runs (20 atoms, spin-polarised): 31 s (360 k-points) and 52 s (720 k-points) on 16 vCPUs (AMD EPYC).", "r²SCAN single point (20 atoms, 432 k-points, spin-polarised): 52 s on 16 vCPUs (AMD EPYC).", "Together these used 36 vCPU-minutes."]}}